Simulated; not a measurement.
{"material": "amorphous Ge₂₅Se₆₃Te₁₂", "family": "infrared chalcogenide glasses", "design": {"base": "Se", "second": "Te", "second_percent": 12, "third": "Ge", "third_percent": 25, "fourth": null, "fourth_percent": 0}, "nominal_atomic_percent": {"Ge": 25.0, "Se": 63.0, "Te": 12.0}, "method": "One cell of this glass, which learned potentials quenched from the melt and DFT then relaxed. One cell's values scatter about the glass's. The melts were cooled under a load, which was chosen to bring six trial glasses near their measured densities. So fast a quench leaves more disorder than a real glass has, and the composition may really crystallise or unmix. VASP then calculated the cells in r²SCAN+rVV10 at one k-point, without spin. A cell counts as relaxed if no force is over 0.15 eV/Å. A learned potential proposes how the ions follow a strain or a field, and directions in which it slides are pinned. That can leave one cell's modulus a fifth too high. The moduli are Voigt's averages, an upper bound. Neighbours are counted within 0.4 Å of the sum of their covalent radii but not across four-membered rings, and their means are over the atoms. The mean bond length averages each kind of bond's median. The formation energy is from the elements' crystals and molecules, whose runs had their own cutoff and k-meshes, with no correction. The electrons' responses are plain r²SCAN's. The spectrum is of independent electrons on a finer mesh, with the empty bands raised by HSE06's shift. Tauc's line is fitted where α is 100,000 to 400,000 per cm. The index is at 1550 nm, from that spectrum alone. The index leaves out the defects' absorption, below the Tauc gap or under 0.25 eV in r²SCAN. A nearly gapless cell's index can be a fifth from the others'.", "check_against_measurements": {"summary": "Against measurements on chalcogenide films and glasses, this method's mean error, and its root-mean-square error in a change, were: density 3% low and 4% (32 cases, and 1 with no value); Young's modulus 14% low and 20% (32 cases); index 7% high and 11% (18 cases); dielectric constant κ 4% high and 24% (8 cases, and 2 with no value); Tauc gap 22% low and 29% (27 cases). Over amorphous materials of all sorts, they were 1% high and 2% for 50 bond lengths, and 1% high and 13% for 53 coordination numbers. Between like materials the Tauc gap did no better than predicting no change. There were too few cases to judge dielectric constant κ. No formation energy or thermal conductivity was compared.", "properties": {"density": {"bar": "met", "least_change_taken_as_resolved": "10%"}, "Young's modulus": {"bar": "missed, with an error in a change of 20%, against a bar of 13% and 44% for predicting no change", "least_change_taken_as_resolved": "22%"}, "refractive index": {"bar": "missed, with an error in a change of 11%, against a bar of 3.5% and 22% for predicting no change", "least_change_taken_as_resolved": "13%"}, "mean bond length": {"bar": "missed, with an error in a change of 2.7% among films, against a bar of 2% and 22% for predicting no change", "least_change_taken_as_resolved": "4%"}, "mean coordination number": {"bar": "missed, with an error in a change of 13% (15% among films), against a bar of 10% and 69% for predicting no change", "least_change_taken_as_resolved": "17%"}}, "failed": {"Tauc gap, between like materials": "an error in a change of 29%, against a bar of 9% and 24% for predicting no change"}}, "atoms_in_the_cell": {"Ge": 25, "Se": 63, "Te": 12}, "density_g_per_cm3": 4.428, "youngs_modulus_gpa": 14.293, "mean_coordination": 2.52, "mean_bond_length_angstrom": 2.422, "formation_energy_ev_per_atom": -0.123, "static_dielectric_constant": 10.874, "refractive_index": 2.747, "tauc_gap_ev": 1.28, "bulk_modulus_gpa": 13.099, "shear_modulus_gpa": 5.422, "electronic_dielectric_constant": 7.331, "hse06_gap_between_levels_at_gamma_ev": 0.857, "failures": [], "structure_from_the_learned_potential": {"cubic_cell_side_angstrom": 14.572, "positions_angstrom": {"Ge": [[3.182, 5.42, 6.127], [10.298, 3.601, 9.476], [4.191, 1.608, 9.479], [3.42, 9.877, 11.999], [13.308, 1.36, 9.911], [8.004, 9.201, 9.475], [8.821, 13.545, 6.94], [10.204, 7.167, 9.474], [2.358, 0.37, 14.494], [13.535, 8.095, 10.871], [5.959, 4.239, 1.172], [13.338, 14.202, 13.239], [4.604, 2.586, 3.965], [8.694, 11.969, 3.972], [13.382, 4.807, 4.304], [7.615, 1.385, 8.247], [4.576, 8.095, 8.888], [10.745, 6.325, 1.949], [9.344, 9.607, 1.516], [0.94, 7.367, 8.627], [10.02, 14.125, 14.465], [10.905, 2.444, 12.879], [4.922, 2.505, 12.747], [3.753, 13.922, 2.432], [14.134, 7.477, 2.231]], "Se": [[13.64, 12.941, 3.49], [7.651, 4.258, 2.862], [5.286, 5.973, 7.635], [7.195, 12.264, 5.78], [4.348, 13.673, 0.145], [8.729, 8.463, 14.12], [0.727, 9.522, 2.234], [0.77, 4.132, 3.106], [13.574, 8.745, 8.557], [12.225, 0.106, 0.716], [10.903, 3.136, 0.566], [2.628, 8.805, 7.778], [13.276, 1.895, 12.356], [12.237, 12.838, 11.629], [0.617, 6.388, 10.749], [12.285, 7.6, 0.711], [10.976, 12.596, 6.452], [5.847, 6.233, 14.435], [3.547, 3.906, 9.872], [0.953, 13.365, 13.384], [7.959, 6.972, 10.307], [2.591, 2.407, 13.3], [11.201, 4.515, 3.424], [5.404, 1.383, 7.463], [11.037, 5.409, 8.11], [4.711, 11.824, 11.608], [1.758, 0.624, 2.218], [0.429, 2.633, 9.124], [10.818, 4.413, 11.635], [0.366, 5.454, 1.22], [3.524, 11.726, 3.287], [9.922, 9.049, 8.069], [7.942, 3.331, 9.542], [11.316, 7.68, 11.519], [14.254, 9.575, 12.566], [1.299, 10.547, 11.114], [13.601, 13.557, 9.798], [11.197, 1.517, 8.881], [5.441, 0.392, 3.727], [6.024, 9.879, 8.348], [9.745, 14.049, 3.387], [3.475, 6.569, 4.043], [8.132, 13.811, 9.184], [3.843, 3.602, 1.965], [6.418, 3.78, 4.855], [10.404, 10.715, 5.134], [8.431, 0.109, 1.56], [9.432, 0.666, 12.445], [7.486, 10.896, 2.286], [5.569, 0.802, 11.253], [13.277, 3.349, 6.157], [1.066, 5.468, 7.223], [5.016, 4.578, 11.606], [8.83, 1.237, 6.229], [9.518, 7.931, 3.221], [10.25, 11.87, 13.79], [3.643, 9.575, 14.381], [8.608, 10.827, 11.09], [6.697, 2.495, 14.293], [4.242, 7.726, 11.183], [13.695, 7.148, 4.547], [11.246, 11.069, 1.225], [9.466, 5.078, 0.334]], "Te": [[1.208, 11.672, 6.71], [2.046, 0.17, 9.388], [3.434, 12.241, 9.334], [6.916, 7.094, 5.954], [7.064, 10.071, 12.937], [0.064, 14.124, 5.635], [12.451, 1.383, 4.753], [3.683, 12.29, 5.802], [13.34, 10.475, 3.784], [2.717, 2.848, 5.733], [3.4, 7.075, 0.153], [4.977, 8.514, 4.675]]}}, "structure_relaxed_by_dft": {"cubic_cell_side_angstrom": 14.613, "positions_angstrom": {"Ge": [[3.197, 5.437, 6.084], [10.41, 3.544, 9.453], [4.129, 1.548, 9.666], [3.376, 9.733, 11.973], [13.396, 1.199, 9.847], [8.013, 9.179, 9.549], [8.703, 13.613, 6.896], [10.228, 7.127, 9.485], [2.372, 0.276, 0.022], [13.559, 8.167, 10.773], [6.042, 4.316, 1.203], [13.351, 14.199, 13.277], [4.575, 2.58, 3.925], [8.699, 12.063, 3.892], [13.48, 4.941, 4.333], [7.568, 1.408, 8.351], [4.541, 8.161, 8.802], [10.878, 6.404, 1.882], [9.468, 9.684, 1.522], [0.946, 7.427, 8.536], [9.998, 14.247, 14.469], [11.014, 2.458, 12.86], [4.952, 2.484, 12.869], [3.844, 13.899, 2.535], [14.139, 7.691, 2.28]], "Se": [[13.536, 13.202, 3.567], [7.672, 4.173, 2.955], [5.25, 5.96, 7.749], [7.122, 12.351, 5.663], [4.393, 13.666, 0.226], [8.979, 8.461, 14.159], [0.662, 9.75, 2.273], [0.929, 4.414, 3.199], [13.589, 8.765, 8.451], [12.2, 0.162, 0.684], [11.046, 3.175, 0.505], [2.628, 8.887, 7.662], [13.383, 1.819, 12.288], [12.165, 12.864, 11.7], [0.645, 6.491, 10.683], [12.367, 7.771, 0.656], [10.886, 12.74, 6.382], [5.977, 6.403, 0.054], [3.22, 3.731, 10.197], [0.9, 13.311, 13.567], [7.998, 6.949, 10.381], [2.586, 2.271, 13.39], [11.398, 4.543, 3.265], [5.341, 1.58, 7.616], [11.039, 5.394, 8.063], [4.78, 11.646, 11.872], [1.827, 0.544, 2.341], [0.507, 2.297, 8.88], [11.019, 4.405, 11.569], [0.341, 5.669, 1.292], [3.739, 11.696, 3.391], [9.92, 9.042, 8.114], [8.06, 3.281, 9.712], [11.372, 7.726, 11.5], [14.309, 9.725, 12.392], [1.376, 10.609, 10.978], [13.583, 13.425, 9.858], [11.284, 1.45, 8.811], [5.479, 0.411, 3.824], [6.083, 9.888, 8.335], [9.72, 14.194, 3.406], [3.602, 6.679, 4.039], [8.021, 13.808, 9.16], [3.903, 3.551, 1.862], [6.283, 3.905, 4.852], [10.328, 10.799, 5.152], [8.436, 0.229, 1.552], [9.455, 0.752, 12.421], [7.543, 10.947, 2.174], [5.626, 0.783, 11.369], [13.183, 3.439, 6.147], [1.094, 5.474, 7.213], [4.946, 4.489, 11.631], [8.745, 1.306, 6.296], [9.624, 7.984, 3.193], [10.167, 11.992, 13.82], [3.382, 9.321, 14.356], [8.544, 10.793, 11.209], [6.813, 2.616, 14.317], [4.311, 7.675, 11.085], [13.587, 7.32, 4.567], [11.306, 11.231, 1.254], [9.608, 5.135, 0.259]], "Te": [[1.059, 11.676, 6.566], [2.173, 14.485, 9.662], [3.904, 12.299, 9.514], [7.025, 6.929, 6.129], [7.098, 9.836, 13.042], [14.444, 14.134, 5.864], [12.395, 1.546, 4.628], [3.62, 12.257, 5.899], [13.218, 10.712, 3.693], [2.671, 2.875, 5.667], [3.403, 6.845, 0.225], [5.201, 8.473, 4.835]]}}, "run_times": ["melt and quench on a learned NEP in LAMMPS, and an anneal on PET-MAD-S 1.6, 6 runs (100 atoms): 994 to 1,171 s each on 4 vCPUs (AMD EPYC).", "r²SCAN+rVV10 relaxation in VASP, 6 runs (100 atoms): 483 to 2,038 s each on 16 vCPUs (AMD EPYC, Intel Xeon).", "r²SCAN response to a field in VASP, 4 runs (100 atoms): 1,156 to 2,540 s each on 16 vCPUs (AMD EPYC, Intel Xeon).", "r²SCAN+rVV10 force constants in VASP, 4 runs (100 atoms): 408 to 561 s each on 16 vCPUs (Intel Xeon).", "r²SCAN+rVV10 elastic constants in VASP, 6 runs (100 atoms): 883 to 1,771 s each on 16 vCPUs (AMD EPYC, Intel Xeon).", "HSE06 levels in VASP, 4 runs (100 atoms): 169 to 260 s each on 16 vCPUs (AMD EPYC, Intel Xeon).", "r²SCAN optical spectrum in VASP, 4 runs (100 atoms): 390 to 1,005 s each on 16 vCPUs (AMD EPYC, Intel Xeon)."]}